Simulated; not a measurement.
{"formula": "Au3Al2", "space_group": "Pnma", "property": "plasma frequency and Fermi velocity", "method": {"name": "r²SCAN", "program": "The DFT code and BoltzTraP2 26.3.1", "known_error": "In our tests on 28 metals, its plasma frequencies missed the measured ones by 13% in the median and were mostly too high, most of all in the magnets Fe and FeSn, at 1.7 and 2.6 times the measured."}, "notes": ["BoltzTraP2 interpolated the bands from 1872 irreducible k-points. The sums over the Fermi surface are at 300 K, without spin–orbit coupling. The plasma frequency is Drude's, unscreened. All electrons are taken to have one mean free path λ, which isn't calculated. Correlations that make electrons heavier are left out."], "values": {"plasma_frequency_eV": 4.52, "rms_fermi_velocity_1e5_m_per_s": 8.02, "resistivity_times_mean_free_path_1e-16_ohm_m2": 20.5, "lowest_plasma_frequency_eV": 4.25, "highest_plasma_frequency_eV": 4.75, "resistivity_times_mean_free_path_along_best_axis_1e-16_ohm_m2": 19.1, "resistivity_times_mean_free_path_along_worst_axis_1e-16_ohm_m2": 21.8}, "structure": {"cell": {"a": 11.224, "b": 3.524, "c": 8.827}, "sites": [["Au", "4c", 0.0119, 0.25, 0.1276], ["Au", "4c", 0.2238, 0.25, 0.8509], ["Au", "4c", 0.3685, 0.25, 0.1139], ["Al", "4c", 0.3138, 0.25, 0.5725], ["Al", "4c", 0.4575, 0.25, 0.8472]], "relaxed_in": "r²SCAN", "starting_structure": "a calculated one from the Alexandria database"}, "ground_state": {"method": "r²SCAN", "program": "dft", "energy_above_hull_meV_per_atom": 34, "magnetic_order": "none"}, "notes_on_the_results": {"notes": ["The plasma frequency is 4.75 eV along b, 4.54 along c and 4.25 along a, with a root mean square of 4.52. On their own k-mesh, these sums have 0.21 states per eV and atom at the Fermi level.", "The resistivity times λ is 19.1 × 10⁻¹⁶ Ω m² along b, 20.8 along c and 21.8 along a, with a harmonic mean of 20.5.", "The remaining notes are on the crystal's structure and ground state.", "Another structure of this formula, one built by analogy with a form of Au₃Ga₂, in space group Pnma too but with its atoms arranged differently, lies 27 meV per atom below the crystal."]}, "run_times": {"this_property": ["r²SCAN single point with band energies, 11 runs (20 atoms, 144 k-points): from 14 s (bands at 50 k-points) to 77 s (bands at 624 k-points) on 16 vCPUs, summing to 7.4 min.", "BoltzTraP2, band interpolation and Boltzmann transport, 5 runs (20 atoms): from 7 s (8 bands, 50 irreducible k-points) to 20 s (10 bands, 1,872 irreducible k-points) on 4 vCPUs (AMD EPYC), summing to 57 s.", "Together these used 2.0 vCPU-hours."]}}